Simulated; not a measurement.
{"formula": "NaLiMn2Br6", "space_group": "R3", "property": "band gap", "method": {"name": "HSE06, without phonons or spin–orbit coupling", "program": "dft"}, "notes": ["The least direct gap is taken within one spin.", "HSE06's band edges were sought on its k-mesh, at points where the ground state's bands lie at or near their edges, and where its own levels pointed to a narrower gap. So a place that symmetry doesn't fix is usually taken from those bands, and is only rough.", "Excitations within a partly filled d shell can absorb light far below this gap.", "Coordinates of k are in the reciprocal axes of the conventional cell.", "The remaining notes are on the crystal's structure and ground state.", "r²SCAN+U+rVV10 can choose the wrong magnetic order, or give one to a crystal that really has none."], "structure": {"cell": {"a": 6.87, "c": 18.649}, "sites": [["Na", "3a", 0, 0, 0], ["Li", "3a", 0, 0, 0.4942], ["Mn", "3a", 0, 0, 0.3034], ["Mn", "3a", 0, 0, 0.8075], ["Br", "9b", 0.0067, 0.3508, 0.5621], ["Br", "9b", 0.0137, 0.6384, 0.0654]], "relaxed_in": "r²SCAN+U+rVV10 (U = 1.7 eV on Mn)", "starting_structure": "a calculated one from the Alexandria database"}, "values": {"band_gap_eV": 4.72, "gap_type": "between opposite spins", "valence_top_at": "near k = (0.18, 0.19, 0.17)", "conduction_bottom_at": "Γ", "least_direct_gap_eV": 4.9, "least_direct_gap_at": "Γ", "sizes_of_the_largest_moments_within_atomic_spheres_μB": {"Mn": 4.55}}, "ground_state": {"method": "r²SCAN+U+rVV10", "program": "dft", "energy_above_hull_meV_per_atom": 39, "band_gap_eV": 4.06, "magnetic_order": "ferrimagnetic"}, "notes_on_the_results": {"notes": ["The valence top is in the spin of the negative moments, and the conduction bottom in the other.", "The remaining notes are on the crystal's structure and ground state.", "Its opposed Mn moments are equal, as in an antiferromagnet, and it counts as ferrimagnetic only because no symmetry relates their sites."], "on_the_method": {"known_error": "We have no test on such salts of divalent manganese, and in our tests on ten ionic halides without moments, to which it gave 4 to 6 eV, HSE06 was 1.1 to 2.6 eV narrower than the measured band gap."}}, "run_times": {"this_property": ["HSE06 single point with band energies (10 atoms, 25 k-points, bands at 4 k-points, spin-polarised): 42 s on 16 vCPUs (Intel Xeon)."]}}